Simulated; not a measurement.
{"title": "A matched pair for the selective deposition of Mo: MoOCl₄, with no inhibitor, on Mo(110) and on InGaZnO₄", "precursor": "MoOCl₄ [tetrachlorooxomolybdenum]", "co-reactant": "H₂ [hydrogen]", "series": ["Selective deposition: each precursor, with no inhibitor, on two surfaces. The first is bare Mo(110), and the second is amorphous InGaZnO₄ with 6.9 OH per nm²", "Selective deposition: MoOCl₄ [tetrachlorooxomolybdenum], with no inhibitor, on two surfaces. The first is bare Mo(110), and the second is each member in turn"], "method": "Plane-wave PAW DFT, on periodic slabs. Learned potentials quenched any glass and proposed the poses and paths, and r²SCAN+rVV10 refined the lowest, so it gives the structures, bond lengths and charges. The other functionals' energies are single points on those structures, with hybrids only where the slab has a gap. A lower pose or path may exist, and only a few sorts of first reaction were searched.", "known_errors": "Such calculations failed our test of whether they predict a measured selectivity. A kinetic rule, which we fixed beforehand, turned their energies into a call of growth on one surface, on the other, or with no selectivity. It was right for 22 of 50 published cases (44%), where always saying “no selectivity” is right for 25. Of the 25 selective cases it got 6 and had 3 backwards, and it called 9 of the other 25 selective. Where all the functionals agreed it was right for 19 of 38. On 24 further cases it got 11, as does that same guess. This tests the slabs, the energies and that rule together, and says nothing of any one energy's accuracy. The simpler comparisons of rates that are given here weren't tested themselves, and neither they nor the methods' agreement should be read as a forecast of whether or where a film grows. Each surface is one small, ideal patch, which is taken to stay as it is. A rate is that of the most reactive site that was found, however scarce, so a face with few such sites can seem as reactive as one with many. Steps, grain boundaries, dirt, later reactions, the precursor's decomposition in the gas and the growth of nuclei are left out, so a ratio of first steps' rates isn't a film's selectivity. This method's transition states missed our check against measurements: r²SCAN+rVV10 put 18 of 19, mostly of small molecules on silicon and metals, lower against the gas than experiments do, and was off by 0.38 eV on average (76% of their mean size, or 3.7 decades in a rate at 250 °C), and rev-vdW-DF2 by 0.30 eV (59%). A second check judged r²SCAN+rVV10's mean errors by pass marks that we fixed beforehand. Its measurements are mostly of small molecules, and its desorptions mostly of weakly bound ones, near 200 K. The 55 free-energy barriers to desorption from metals were 22% off, mostly too high, which passes, but is no better than guessing one value for all (rev-vdW-DF2 was 30% off, mostly too low, and misses). Without Au and Ag r²SCAN+rVV10's error is 32%, which would miss. The 31 on bare oxides and graphite were 18% off, which passes (rev-vdW-DF2 was 29% off, and misses). The 20 prefactors of desorption were 1.5 decades off, mostly too high, which only just passes, but is no better than guessing one value for all. The 16 free-energy barriers to a first reaction on metals were 26% off, mostly too low, which misses (rev-vdW-DF2 was 26% off, mostly too low, and misses). The 14 free-energy barriers to a layer's decomposition on metals were 51% off, mostly too high, which misses, and is no better than guessing one value for all (rev-vdW-DF2 was 50% off, and misses). The worst was four times too high, in a perfect layer that left its fragments no free site, and 3 more layers gave no value. The 10 chances that a precursor reacts at a collision were 4.2 decades off, too high in 8, which misses, and is no better than guessing one value for all (rev-vdW-DF2 was 4.0 decades off, too high in 8, and misses). About half of those references are our estimates from the dose that saturates a face, whereas the calculation is for its best site. The 12 chances that H₂ or CH₄ reacts at a collision with a metal were 1.6 decades off, too high in 12, which passes (rev-vdW-DF2 was 1.0 decades off, too high in 10, and passes). The 43 full layers' densities were 27% off, which misses. On metals the outcome was right for 42 of 43 molecules that react on heating, and 18 of 27 that leave whole, which misses. Another 5 of its slowest cases hadn't ended. No rate was checked for a precursor of Mo, Ru or Hf, on a native oxide, or for any precursor on a layer. The InGaZnO₄ slab isn't in its lowest form. The values here count from the slab as it was prepared, unless they say otherwise.", "definitions": "Energies are electronic ones, in eV, with no zero-point term. A binding energy, a top and a reaction energy count from the surface and the molecule apart, and are negative where they lie lower. A reaction's top is its highest saddle, or what stands in for one, and its products may lie higher still. Its barrier is that top above the whole molecule's bound state, as it's given. No barrier was searched between that state and the gas or a path's start, so the desorption barrier is taken as the binding's size. A reaction's values are those of the site where its path was followed, and its product may lie lower at another. A table of the fastest reaction's rates takes each method's own fastest at each temperature. A star marks what is bound to the surface, and ·H a molecule or ligand that has taken up a hydrogen.", "rates": {"about": "Rates are by transition-state theory, from each named method's energies on r²SCAN+rVV10's structures, with a value for each temperature. The spread is the range of the methods' logarithms. rev-vdW-DF2 and optB88-vdW are close kin, so their agreement shows little. Gases are ideal, with their translation, rigid rotation, symmetry number and spin. Calculated vibrations are r²SCAN+rVV10's harmonic ones, of the whole molecule and of the surface's light atoms that it engages. A small imaginary one counts as real, and any under 50 cm⁻¹ is raised to that. Estimated vibrations come from a rule of ours, which turns a gas's rigid motions into soft vibrations and is fitted to calculated ones, so their prefactors are only typical ones. On 919 calculated states, most of them outside that fit, it misses the free energy's thermal part by 12% on average (about 13-fold in a rate at 280 °C), and by far more with bulky ligands, so it's shifted to match a like calculated state where there is one. Where H₂ meets a precursor's fragment, the estimate for a top or an added product is instead the median of the like calculated ones, which misses those by 7% on average. Every site is taken to cover 0.2 nm², to match the calculated one, to ignore its neighbours and to trap each molecule that strikes it while it's empty. Desorption follows from that by detailed balance. “At once” marks a constant over kT/h, about 10¹³ s⁻¹, where this theory fails and no spread is given. A reaction's rate is how fast an unreacted site is converted for good, if that were its only reaction. A product can fall back until its by-product leaves, or until a further step uses it up, which is assumed to take a second. Only the time that a site spends unreacted is counted, so a rate can exceed that step's. An H atom that splits off an arriving molecule on a metal is assumed not to return. The rate includes the wait for a molecule, so it can't exceed the collisions, and methods that all reach that limit may still differ on the barrier. Tunnelling, other conformers and a weakly bound molecule's free gliding are left out, so the spread isn't the whole error. These are single steps on an ideal face, and not rates of growth.", "celsius": [250, 400, 550], "pressures_Pa": {"precursor": 10, "co-reactant": 100}}, "surfaces": {"Mo(110)": {"is": "bare Mo(110)", "work_function_eV": {"r²SCAN+rVV10": 4.74}}, "InGaZnO₄": {"is": "amorphous InGaZnO₄ with 6.9 OH per nm²", "note": "This is one patch of 1.2 nm² of one glass, whose sites differ from each other and from other patches'.", "slab's_band_edges_from_the_vacuum_eV": {"r²SCAN+rVV10": {"highest_filled": -5.87, "lowest_empty": -3.96}, "HSE06-D3(BJ)": {"highest_filled": -6.7, "lowest_empty": -3.64}}}}, "precursor_on_the_clean_surfaces": {"Mo(110)": {"cell": "1.12 nm², 64 atoms before the gas, 3×3 k-points and 540 eV", "doubts": ["Some of these results are doubtful; see the notes after them."], "whole_molecule": "No adsorbed state in which it stays whole is given.", "fastest_reaction_by_r²SCAN+rVV10_at_400_C": {"equation": "MoOCl₄ → MoOCl₃* + Cl*", "doubts": ["Some of these results are doubtful; see the notes after them."], "sort": "scission of its Mo–Cl bond", "bader_charge_of_the_gas's_atoms_at_its_end_e": -2.13, "vibrations": "calculated", "notes_on_the_results": {"doubts": ["No barrier was found on the path to its product, so its rate is an upper limit."]}}, "other_reactions": [{"equation": "MoOCl₄ → MoCl₄* + O*", "doubts": ["Some of these results are doubtful; see the notes after them."], "notes_on_the_results": {"doubts": ["Its saddle is DFT's version of a proposed path's top, and wasn't joined to the reactants and the product, so a higher one may lie on the way.", "Its reaction energy is that of a lower form of the product, to which no way was calculated."]}}], "notes_on_the_results": {"doubts": ["No bound state of the whole molecule was found.", "The search for poses also met a reacted state (MoOCl₄ → MoOCl* + Cl* + Cl* + Cl*) at about -8.4 eV in r²SCAN+rVV10, below the bound molecule and every product on the surface that is given. No path to it is given, so the molecule may be held more firmly than these values and rates suggest."]}}, "InGaZnO₄": {"cell": "1.16 nm², 105 atoms before the gas, 1×1 k-points and 540 eV", "doubts": ["Some of these results are doubtful; see the notes after them."], "whole_molecule": {"held_by": "1 bond between its Mo and the face's O, 1 bond between its Cl and the face's In and 3 hydrogen bonds between its Cl and the face's H", "shortest_distances_Å": {"its Mo to the face's O": 1.79, "its Cl to the face's In": 2.44, "its Cl to the face's H": 2.25}, "its_most_stretched_bond": "Mo–Cl, by 26%", "bader_charge_of_the_bound_molecule_e": -0.48, "binding_energy_eV": {"r²SCAN+rVV10": -2.63, "rev-vdW-DF2": -2.19, "optB88-vdW": -2.4, "HSE06-D3(BJ)": -2.76, "ωB97M-V": -2.69, "spread": "0.57 eV (22%)"}, "vibrations": "calculated", "desorption": {"log10_prefactor_per_second_at_400_C": 17.5, "log10_rate_constant_per_second": {"rev-vdW-DF2": [-2.6, 1.9, 4.8], "optB88-vdW": [-4.5, 0.4, 3.5], "HSE06-D3(BJ)": [-8.0, -2.3], "ωB97M-V": [-7.4, -1.8, 1.7]}}}, "fastest_reaction_by_r²SCAN+rVV10_at_400_C": {"equation": "O–H* + MoOCl₄ → O–MoOCl₃* + HCl", "doubts": ["Some of these results are doubtful; see the notes after them."], "sort": "exchange of its Cl with the face's O–H", "lengths_at_its_top_Å": {"O–H, parting": 1.34, "H–Cl, forming": 1.5, "Mo–O, forming": 1.8}, "reaction_energy_with_the_by_product_in_the_gas_eV": {"r²SCAN+rVV10": -1.57, "rev-vdW-DF2": -1.27, "optB88-vdW": -1.39, "HSE06-D3(BJ)": -1.71, "ωB97M-V": -1.72, "spread": "0.45 eV (29%)"}, "vibrations": "calculated and estimated", "log10_prefactor_per_second_at_400_C": 13.7, "notes_on_the_results": {"doubts": ["An approximate top stands in for its transition state, so its rate is rough.", "Its saddle is DFT's version of a proposed path's top, and wasn't joined to the reactants and the product, so a higher one may lie on the way."]}}, "other_reactions": [{"equation": "MoOCl₄ → MoOCl₃* + Cl*", "notes_on_the_results": {"doubts": ["At 400 °C its product mostly falls back."]}}, {"equation": "MoOCl₄ → MoOCl₄*, with new covalent bonds", "no_result": "DFT followed it, but its top, its product or its rate was unsound, so its values are left out. As calculated it wasn't clearly faster than those that are given, though it might be."}], "notes_on_the_results": {"doubts": ["The face has rearranged under the bound molecule, in that 1 of its In–O, 1 of its Zn–O and 1 of its O–H bonds parted. The binding includes that, and no barrier to it was searched for.", "The bound molecule has a bond far longer than in the gas (Mo–Cl, by 26%), so it's only loosely called whole."]}}}, "co_reactant_on_the_clean_surface": {"Mo(110)": {"cell": "1.12 nm², 64 atoms before the gas, 3×3 k-points and 510 eV", "whole_molecule": {"held_by": "2 bonds between its H and the face's Mo", "shortest_distances_Å": {"its H to the face's Mo": 1.88}, "its_most_stretched_bond": "H–H, by 17%", "bader_charge_of_the_bound_molecule_e": -0.17, "binding_energy_eV": {"r²SCAN+rVV10": -0.5, "rev-vdW-DF2": -0.4, "optB88-vdW": -0.35, "spread": "0.15 eV (30%)"}, "vibrations": "calculated", "desorption": {"log10_prefactor_per_second_at_400_C": 14.4, "log10_rate_constant_per_second": {"r²SCAN+rVV10": [10.2, 11.2, 11.7], "rev-vdW-DF2": [11.1, 11.9, 12.3], "optB88-vdW": [11.6, 12.3, 12.6], "spread": [1.4, 1.1, 0.9]}}}, "fastest_reaction_by_r²SCAN+rVV10_at_400_C": {"equation": "H₂ → H* + H*", "doubts": ["Some of these results are doubtful; see the notes after them."], "sort": "scission of its H–H bond", "lengths_at_its_top_Å": {"H–H, parting": 1.06}, "bader_charge_of_the_gas's_atoms_at_its_end_e": -0.98, "barrier_eV": {"r²SCAN+rVV10": 0.05, "rev-vdW-DF2": 0.07, "optB88-vdW": 0.08, "spread": "0.03 eV"}, "top_eV": {"r²SCAN+rVV10": -0.45, "rev-vdW-DF2": -0.34, "optB88-vdW": -0.27, "spread": "0.18 eV (40%)"}, "reaction_energy_eV": {"r²SCAN+rVV10": -1.62, "rev-vdW-DF2": -1.41, "optB88-vdW": -1.33, "spread": "0.29 eV (18%)"}, "vibrations": "calculated", "log10_prefactor_per_second_at_400_C": 13.0, "notes_on_the_results": {"doubts": ["By r²SCAN+rVV10 at 400 °C its H could return within a second, so its rate holds only if that H is carried off."]}}, "log10_rate_of_the_fastest_reaction_per_site_per_second": {"r²SCAN+rVV10": [6.2, 6.2, 6.1], "rev-vdW-DF2": [6.2, 6.1, 6.0], "optB88-vdW": [6.2, 6.0, 5.9], "spread": [0.0, 0.2, 0.2]}}}, "co_reactant_on_what_the_precursor_leaves_at_250_C": {"InGaZnO₄": {"cell": "1.16 nm², 109 atoms before the gas, 1×1 k-points and 540 eV", "whole_molecule": {"held_by": "no bond or hydrogen bond, going by distances", "shortest_distances_Å": {"its H to the face's H": 2.16}, "bader_charge_of_the_bound_molecule_e": 0.01, "binding_energy_eV": {"r²SCAN+rVV10": -0.12, "rev-vdW-DF2": -0.11, "optB88-vdW": -0.13, "HSE06-D3(BJ)": -0.14, "ωB97M-V": -0.13, "spread": "0.03 eV (25%)"}, "vibrations": "calculated", "desorption": {"log10_prefactor_per_second_at_400_C": 12.9, "log10_rate_constant_per_second": {"r²SCAN+rVV10": [12.9, 12.9, 12.9], "rev-vdW-DF2": [13.0, 13.0, 13.0], "optB88-vdW": [12.8, 12.8, 12.8], "HSE06-D3(BJ)": [12.8, 12.8, 12.8], "ωB97M-V": [12.8, 12.9, 12.9], "spread": [0.2, 0.2, 0.2]}}}, "fastest_reaction_by_r²SCAN+rVV10_at_400_C": {"equation": "MoOCl₃* + H₂ → MoHOCl₂* + HCl", "doubts": ["Its top is the highest structure on the lowest way through all that DFT's search calculated, and may be no true saddle.", "Where a top has no imaginary vibration, its softest one is taken as the reaction's.", "Some of these results are doubtful; see the notes after them."], "sort": "transfer of its hydrogen to the fragment's Cl", "lengths_at_its_top_Å": {"H–H, parting": 1.19, "H–Cl, forming": 1.42, "Mo–H, forming": 1.78}, "top_eV": {"r²SCAN+rVV10": 0.85, "rev-vdW-DF2": 0.87, "optB88-vdW": 0.88, "HSE06-D3(BJ)": 0.85, "ωB97M-V": 1.02, "spread": "0.17 eV (20%)"}, "reaction_energy_with_the_by_product_in_the_gas_eV": {"r²SCAN+rVV10": 1.16, "rev-vdW-DF2": 1.1, "optB88-vdW": 1.14, "HSE06-D3(BJ)": 1.03, "ωB97M-V": 0.97, "spread": "0.19 eV (16%)"}, "desorption_barrier_of_the_by_product_eV": {"r²SCAN+rVV10": 0.5, "rev-vdW-DF2": 0.42, "optB88-vdW": 0.5, "HSE06-D3(BJ)": 0.49, "ωB97M-V": 0.44, "spread": "0.08 eV (16%)"}, "vibrations": "calculated", "log10_prefactor_per_second_at_400_C": 10.3, "notes_on_the_results": {"doubts": ["An approximate top stands in for its transition state, so its rate is rough.", "Its top has no imaginary vibration among the atoms that were moved, so it's very flat, or needs more of the face to move."]}}, "other_reactions": [{"equation": "MoOCl₃* + H₂ → MoHCl₃(OH)*", "doubts": ["Some of these results are doubtful; see the notes after them."], "r²SCAN+rVV10": {"top_eV": 1.95}, "notes_on_the_results": {"doubts": ["At 400 °C its product mostly falls back.", "Its saddle is DFT's version of a proposed path's top, and wasn't joined to the reactants and the product, so a higher one may lie on the way."]}}]}}, "run_times": {"about": "Measured hours of all the calculations that this pair draws on, most of which other records share. A card is a GPU.", "programs": ["dft", "dft", "PET-MAD-S 1.6.0", "simple-dftd3 1.7"], "r²SCAN+rVV10": {"core_hours": 675.01, "card_hours": 0.03}, "rev-vdW-DF2": {"core_hours": 23.72}, "optB88-vdW": {"core_hours": 30.07}, "HSE06-D3(BJ)": {"core_hours": 66.14}, "ωB97M-V": {"core_hours": 95.37}, "searches, and other runs": {"core_hours": 167.17, "card_hours": 0.2}}}